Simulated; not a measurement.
{"formula": "Li3Y2US6", "space_group": "C2/m", "property": "magnetic ordering temperature, exchange couplings and magnons", "method": {"name": "r²SCAN fit to collinear orders' energies, with a classical Monte Carlo", "program": "The DFT code and UppASD 6.0.2", "known_error": "Our tests had too few crystals with such spins to give its error."}, "notes": ["These values belong to the calculated collinear order, which may well not be the real one, and another order would have others.", "The couplings are from the energies of collinear orders, with the relaxed crystal held. 10 runs were made, in cells of up to 24 atoms. The k-meshes have 40 to 50 points.", "The Curie–Weiss temperature is much rougher than an ordering temperature, and can have the wrong sign where couplings compete.", "With the same couplings, quantum spins S would have mean-field and Curie–Weiss temperatures (S + 1)/S times as large as these classical ones.", "The remaining notes are on the crystal's structure and ground state.", "A partly filled 5f shell has several states in r²SCAN, and a calculation can end in one that is up to 0.1 eV per atom above the lowest, with another gap and another ranking of the magnetic orders.", "The ground state's moments on uranium are the spins alone, without the orbital moments that spin–orbit coupling brings. The real moments on uranium, and their order, may be quite different, or they may vanish.", "r²SCAN puts the filled 5f levels of uranium too high and the empty ones too low, so the real gap may be much wider than r²SCAN's.", "The ground state's two gaps alone don't show whether spin–orbit coupling has inverted the bands.", "r²SCAN can choose the wrong magnetic order, or give one to a crystal that really has none."], "caution": "Some of these results are doubtful; see the notes after them.", "structure": {"cell": {"a": 6.831, "b": 11.84, "c": 6.6, "beta": 110.1}, "sites": [["Li", "2a", 0, 0, 0], ["Li", "4g", 0, 0.3285, 0], ["Y", "4h", 0, 0.1663, 0.5], ["U", "2d", 0, 0.5, 0.5], ["S", "4i", 0.2441, 0, 0.7527], ["S", "8j", 0.2466, 0.17, 0.2485]], "relaxed_in": "r²SCAN", "starting_structure": "a calculated one from the Alexandria database"}, "values": {"neel_temperature_K": null}, "ground_state": {"method": "r²SCAN", "program": "dft", "energy_above_hull_meV_per_atom": 25, "magnetic_order": "antiferromagnetic"}, "notes_on_the_results": {"notes": ["Those differ slightly, which adds to the error of any difference between the runs, and can by itself fail a check.", "Because of the f moments of U, none of the figures below is given as a value.", "They are fitted to E = −Σ J e·e over pairs of unit vectors, so a positive J favours parallel spins. There are 5 couplings, out to 8.6 Å, which take in those of longer bonds. They have as many terms as there are energies, so nothing tests the fit. The spins are U 3.0 μB, by the orders' net moments. Spin–orbit coupling is left out, and the functional describes the f moments of U badly, so what follows may be far from the truth. One of the orders lies 2.0 meV per spin below the calculated order.", "The chief couplings in meV, each with the first atom's number of such neighbours and how their spins lie: U–U +1.25 (2 at 6.60 Å, opposed), +1.62 (4 at 6.83 Å, half opposed), −0.86 (2 at 6.83 Å, opposed), +0.90 (2 at 7.70 Å, parallel), −1.15 (4 at 8.65 Å, half opposed).", "All of one atom's couplings add up to: U +1.02 meV. In such a sum each counts as positive where it favours this order. In the model, parallel spins lie 1.7 meV per spin below this order, with the structure held.", "Cooled in UppASD, the model ends in a spiral or canted state, 2.8 meV per spin below this order. That gain is 84.9% of the cooled state's energy. In that state the U–U pairs at 6.83 Å that are opposed in this order have a mean cosine of −0.22, and the U–U pairs at 8.65 Å that are parallel in this order have a mean cosine of −0.98.", "In a classical Monte Carlo (UppASD) the cooled state orders at 15 K, against 25 K in mean field. That state isn't the collinear order that was calculated. The order's stiffness depends on distant couplings, which stand in for all longer ones, so the Monte Carlo's figure is rough. The Curie–Weiss temperature is +17 K for these classical spins."]}, "run_times": {"this_property": ["r²SCAN single point, 4 runs (24 atoms, spin-polarised): from 38 s (48 k-points) to 81 s (50 k-points) on 16 vCPUs (Intel Xeon), summing to 3.9 min.", "r²SCAN single point, 6 runs (24 atoms, 40 k-points, spin-polarised): 39 to 78 s each on 16 vCPUs (Intel Xeon), summing to 5.7 min.", "UppASD, classical Heisenberg Monte Carlo temperature scan with the model's ground state (2 spins and 14 couplings per cell, supercells of some thousands of spins): 36 s on 16 vCPUs (AMD EPYC).", "Together these used 2.7 vCPU-hours."]}}